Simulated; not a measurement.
{"formula": "C26H18Br4CuN4O2", "space_group": "P-1", "property": "Bader charges", "method": {"name": "r²SCAN+rVV10, with Bader's analysis of the density", "program": "our DFT code", "known_error": "In our tests on over 100 crystals, our DFT code's and VASP's mean charges of an element differed by 0.01 e in the median, and by about 0.3 e at most, in perchlorates, where our DFT code's match a calculation with all the electrons."}, "notes": ["Sites are numbered by element in the order of the structure's list, and are given only where an element's atoms differ by 0.05 e or more.", "A Bader charge is not an oxidation state: in a salt it's usually smaller, and in an alloy it also counts how the atoms share the space.", "Our own script averages the atoms' charges, and gives any maximum of the density on a bond between two like atoms of a non-metal or metalloid to those atoms.", "The remaining notes are on the crystal's structure and ground state.", "r²SCAN binds monovalent Cu in halides too weakly against divalent Cu and the metal, by 0.3 to 0.5 eV for each Cu atom in our tests against measurement. So it makes the real CuCl, CuBr and CuI unstable, and halides with less Cu too stable.", "Without a U, the gap in r²SCAN+rVV10 of a compound with moments on an open d shell can be several times too narrow.", "r²SCAN+rVV10 can choose the wrong magnetic order, or give one to a crystal that really has none."], "caution": "The crystal's structure or ground state is in some doubt; see the notes after the results.", "values": {"mean_charges_e": {"N": -1.29, "H": 0.16, "Cu": 0.95, "C": 0.19, "O": -1.15, "Br": -0.33}, "charges_of_unlike_sites_e": {"H1": 0.1, "H2": 0.46, "H3": 0.46, "H4": 0.07, "H5": 0.03, "H6": 0.05, "H7": 0.1, "H8": 0.06, "H9": 0.07, "C1": 0.42, "C2": 0.41, "C3": 0.04, "C4": 1.15, "C5": 0.0, "C6": -0.02, "C7": 0.05, "C8": -0.02, "C9": -0.01, "C10": 0.58, "C11": 0.03, "C12": -0.09, "C13": 0.0, "Br1": -0.58, "Br2": -0.08}, "mean_basin_volumes_Å3": {"N": 13.9, "H": 5.9, "Cu": 12.1, "C": 9.7, "O": 13.9, "Br": 38.9}}, "structure": {"cell": {"a": 7.782, "b": 8.926, "c": 9.546, "alpha": 80.36, "beta": 72.08, "gamma": 84.75}, "sites": [["N", "2i", 0.0293, 0.9079, 0.8226], ["N", "2i", 0.2194, 0.4346, 0.1016], ["H", "2i", 0.0948, 0.2529, 0.5453], ["H", "2i", 0.1511, 0.5274, 0.1425], ["H", "2i", 0.189, 0.3987, 0.0172], ["H", "2i", 0.2777, 0.8825, 0.1777], ["H", "2i", 0.2917, 0.89, 0.9595], ["H", "2i", 0.3597, 0.074, 0.5356], ["H", "2i", 0.3699, 0.5792, 0.6443], ["H", "2i", 0.4496, 0.8917, 0.3535], ["H", "2i", 0.4361, 0.2203, 0.9775], ["Cu", "1a", 0, 0, 0], ["C", "2i", 0.0452, 0.1673, 0.3629], ["C", "2i", 0.0941, 0.0674, 0.2585], ["C", "2i", 0.136, 0.1752, 0.4641], ["C", "2i", 0.1465, 0.8014, 0.7653], ["C", "2i", 0.2407, 0.9656, 0.2535], ["C", "2i", 0.2846, 0.0737, 0.4572], ["C", "2i", 0.3054, 0.7389, 0.8021], ["C", "2i", 0.335, 0.9708, 0.3547], ["C", "2i", 0.3651, 0.7948, 0.9071], ["C", "2i", 0.3733, 0.3809, 0.1322], ["C", "2i", 0.4103, 0.6231, 0.7279], ["C", "2i", 0.4327, 0.4321, 0.2411], ["C", "2i", 0.4812, 0.2644, 0.0588], ["O", "2i", 0.1069, 0.7505, 0.6532], ["Br", "2i", 0.13, 0.2357, 0.8431], ["Br", "2i", 0.286, 0.5774, 0.3541]], "relaxed_in": "r²SCAN+rVV10", "starting_structure": "a measured one from the Crystallography Open Database"}, "ground_state": {"method": "r²SCAN+rVV10", "program": "our DFT code", "energy_above_hull_meV_per_atom": 270, "magnetic_order": "ferromagnetic", "kind_of_order_is_decided_in_this_method": false}, "notes_on_the_results": {"notes": ["The remaining notes are on the crystal's structure and ground state.", "Its volume ends 6% smaller than in the measured structure from which it began. The calculation leaves out thermal and zero-point expansion.", "The magnetic order is undecided, since the lowest states are too close to rank with confidence. The spins lie 7.8 Å or more apart and hardly couple, so they would be paramagnetic at all but the lowest temperatures."]}, "run_times": {"this_property": ["Our DFT code, r²SCAN+rVV10 single point with Bader charges (55 atoms, 72 k-points, spin-polarised): 2.2 min on 16 vCPUs (Intel Xeon)."]}}